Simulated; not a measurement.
{"material": "amorphous Ta₉₄Al₆ oxide", "nominal_atomic_percent": {"Al": 1.74, "O": 70.93, "Ta": 27.33}, "how_its_cells_were_made": "The learned potential PET-MAD-S 1.6 cooled 6 melts of about 102 atoms (starting temperature 4100 to 4500 K) at 90 to 98 K/ps, with its pressure corrected to DFT's, to 45% of their starting temperature, and then to 300 K in a few ps. VASP, in r²SCAN+rVV10 without spin, then relaxed each glass's atoms and volume at 0 K. Springs kept the hot anions from pairing. So fast a quench leaves more disorder than a real glass has, and the composition may really crystallise or unmix.", "cell": "Number 3 of 6. One cell's values scatter about the glass's.", "atoms_in_the_cell": {"Al": 1, "O": 69, "Ta": 27}, "structure": {"method": "A learned potential's quench, last relaxed in r²SCAN+rVV10 by our DFT code.", "cubic_cell_side_angstrom": 11.075, "positions_angstrom": {"Al": [[7.29, 4.86, 4.88]], "O": [[2.73, 10.64, 10.33], [1.34, 9.62, 7.8], [6.27, 3.26, 5.09], [10.27, 2.53, 6.44], [6.16, 1.56, 2.85], [4.74, 8.78, 10.79], [5.38, 0.4, 5.44], [7.89, 7.52, 7.08], [5.84, 3.26, 7.71], [7.01, 9.87, 2.36], [7.38, 6.68, 4.47], [4.64, 6.04, 0.53], [5.99, 6.87, 9.24], [0.75, 5.22, 6.5], [4.62, 10.94, 1.29], [6.69, 4.55, 3.12], [2.8, 5.58, 10.03], [1.5, 0.4, 5.69], [10.28, 10.67, 5.94], [6.16, 1.86, 0.15], [9.42, 8.48, 3.01], [4.33, 7.17, 5.92], [10.63, 5.75, 11.04], [2.47, 7.92, 11.0], [6.16, 5.51, 6.22], [8.79, 5.81, 9.15], [10.64, 3.35, 9.74], [0.53, 7.55, 1.69], [10.32, 0.42, 9.85], [9.69, 2.55, 3.94], [4.71, 3.89, 1.74], [3.42, 5.04, 7.32], [10.82, 8.66, 10.24], [1.49, 1.41, 8.56], [0.27, 1.63, 0.99], [2.06, 4.92, 1.5], [1.0, 2.8, 4.71], [9.47, 3.62, 1.21], [6.05, 0.83, 8.76], [4.06, 4.25, 4.56], [8.75, 9.22, 8.54], [8.95, 4.73, 5.45], [8.37, 1.11, 1.71], [3.36, 7.58, 8.38], [8.06, 3.16, 9.61], [7.47, 5.03, 0.26], [7.72, 9.06, 5.11], [10.45, 8.32, 6.34], [7.53, 10.73, 10.84], [5.52, 8.37, 4.23], [3.69, 1.71, 3.76], [3.14, 9.84, 5.14], [0.88, 9.02, 4.05], [1.92, 7.73, 5.99], [9.85, 10.08, 1.06], [1.57, 10.07, 1.55], [6.81, 7.1, 1.97], [0.86, 6.74, 8.7], [11.07, 5.16, 3.7], [8.24, 8.16, 10.68], [3.9, 11.05, 7.45], [3.64, 8.65, 2.52], [4.85, 3.73, 10.09], [3.64, 2.38, 6.39], [10.71, 0.3, 3.29], [2.59, 6.61, 3.75], [7.87, 11.06, 6.84], [2.23, 2.8, 10.74], [5.9, 9.08, 7.15]], "Ta": [[0.71, 7.2, 10.55], [2.43, 10.89, 8.56], [9.24, 4.46, 10.54], [0.5, 1.86, 10.2], [7.6, 8.36, 3.23], [6.02, 10.93, 7.12], [9.84, 2.01, 2.13], [6.21, 5.44, 1.48], [6.24, 7.47, 5.89], [3.36, 4.2, 0.1], [6.48, 0.44, 1.35], [6.29, 2.6, 9.45], [10.91, 1.4, 5.1], [7.8, 7.36, 9.07], [9.15, 9.99, 10.41], [1.22, 6.07, 2.65], [3.38, 9.6, 0.92], [3.49, 0.83, 5.36], [5.17, 3.06, 3.47], [4.2, 7.18, 10.01], [0.87, 9.44, 5.9], [11.06, 9.62, 2.43], [8.86, 9.37, 6.6], [4.71, 4.03, 6.37], [3.59, 8.17, 4.42], [2.12, 6.43, 7.34], [10.72, 4.21, 5.41]]}}, "density": {"method": "The volume that VASP's r²SCAN+rVV10 gave after the learned potential's quench.", "known_error": "It was 4% from the measured density (root mean square) in 45 oxide glasses and dense films.", "g_per_cm3": 7.35}, "thermal_conductivity": {"method": "Calculated by the harmonic theory of Allen and Feldman, in r²SCAN+rVV10 without spin, by our plane-wave PAW DFT code. That relaxed the cell's atoms again at its volume, to 0.003 eV/Å, and found its force constants by perturbation theory, at 500 eV and Γ. They were interpolated to 4×4×4 wavevectors, with the long-ranged forces of the Born charges. A mode's diffusivity sums its couplings to the others by the heat flux, and we gave that sum's delta function a Gaussian's standard deviation of 1.1 meV, which is four spacings of the lower half of the modes. The modes have Bose–Einstein statistics, and the structure is frozen at every temperature. Anharmonicity, the long free paths of sound waves, any electrons' heat and a film's interfaces are left out.", "known_error": "It usually reads low, and it failed its check on films. For about 55 bulk oxide glasses at room temperature, it gave a median 0.8 of the measured value, and 0.65 to 1.1 for eight in ten. About a quarter of those were measured as diffusivities, which we multiplied by our own heat capacities. For 19 oxide and nitride films the median was 0.8 too, but that range was 0.5 to 1.6, and it predicted the changes between one laboratory's films no better than assuming none. In–Zn and In–Ga–Zn oxides read 0.45 to 0.75, and no oxide of Hf or Zr could be checked. Other temperatures are nearly unchecked, and the cold values can be much lower still, as Si₃N₄'s was at 100 K.", "at_300_k_w_per_m_k": 0.696, "along_x_y_and_z_at_300_k_w_per_m_k": [0.742, 0.701, 0.646], "by_temperature_w_per_m_k": {"100 K": 0.384, "150 K": 0.507, "200 K": 0.591, "250 K": 0.652, "300 K": 0.696, "400 K": 0.755, "500 K": 0.791, "600 K": 0.812}}, "dielectric_response": {"method": "Perturbation theory in r²SCAN+rVV10 by our DFT code, on a shifted 2×2×2 mesh, with the ions' part from the harmonic modes at Γ. One soft mode can dominate that part in a cell.", "known_error": "These weren't themselves checked against measurements. In 356 oxide cells both constants were a median 2% above those of a method in VASP, whose static constant erred by about 25% against measured oxides. That one was 1.6 to 1.8 times too high for five of nine films with much La or Zr, and only 0.4 to 0.6 of the four highest measured constants, those of Nb₂O₅, SrTa₂O₆, LaLuO₃ and a bismuth borate.", "electronic_dielectric_constant": 4.22, "static_dielectric_constant": 19.2, "mean_born_charges_e": {"Al": 3.32, "O": -2.49, "Ta": 6.24}}, "run_times": ["r²SCAN+rVV10 relaxation, perturbation theory with a field and Allen–Feldman sums in our DFT code (97 atoms): 487 s on 16 vCPUs (AMD EPYC)."]}